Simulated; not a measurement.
{"material": "amorphous SiO₂/largely crystalline HfO₂ with an oxide layer of 50% W and 50% Zr, at 10.9×10¹⁴ cations/cm²", "family": "thinner and thicker dipole layers between amorphous silica and largely crystalline hafnia", "design": {"dopant": "Zr", "codopant": "W", "share": 50, "cations": 12}, "added_cations_1e14_per_cm2": {"W": 5.44, "Zr": 5.44}, "method": "Learned potentials made this structure. NEP89 quenched the two films, and PET-MAD relaxed them, and then, with every mass set to 25 u, melted the middle of the stack at 5000 K, held it at 3200 K for 4.5 ps, cooled it to 1400 K in 9 ps and then to 100 K, and relaxed it. r²SCAN at 500 eV (PAW, Γ point, dipole correction) then relaxed it for up to 12 steps, towards 0.12 eV/Å. Atoms tagged 0 stayed where the potentials put them, and those tagged 2 moved as one body. The undoped stacks' and crystalline oxides' values were calculated beforehand in the DFT code, with the same PAW files. A threshold shift is the vacuum step of a blank, which is the same stack with a layer of HfO₂, less this stack's. The blank's layer has as many cations as this one. What HSE06 adds to the blank is taken from a blank with eight. No cell was tested for whether bonds still join the silica to the hafnia.", "check_against_measurements": "At this dose the method failed its check. With La, Al and Y, mean shifts from the blank were 0.37 V off, where predicting no shift gives 0.29, though the three came out in the measured order. From the stack with no layer, which wasn't the check's zero, they were 0.20 V off. The measured values were interpolated or scaled from other doses, and the other elements and quantities are unchecked at this one. No measured shift was compared for W. No measured shift was compared for Zr.", "limits": "There is no silicon channel, gate metal or fixed charge, and the layer was put at the interface by hand. The potentials have no explicit long-range electrostatics. PET-MAD's energies favour large dipoles more than r²SCAN's do, so it probably exaggerates differences between layers. The slab's free faces can set its gap. The melt's height is fixed by an assumed volume for each oxide, which the added thickness mostly repeats.", "note": "This is one small glass. Its step scatters from glass to glass by 0.6 to 1.2 V, depending on the layer, so only the mean of many is a prediction. A state's shares are as the DFT code divides it among the atoms, and another division would give other shares.", "zero_of_the_shifts": "The blank only adds HfO₂ to HfO₂, which should shift nothing, yet its vacuum step lies 0.41 ± 0.05 V from that of the stack with no layer, for an unknown cause. So the zero of these shifts is unsure by about that much, and those from the blank were mostly more negative than the measured ones. This layer's mean shift is negative from the blank and positive from the stack with no layer, so the calculation doesn't show which way it moves a threshold.", "threshold_shift_of_all_cells_V": {"mean": -0.16, "standard_error": 0.068, "cells": 128, "mean_from_the_stack_with_no_layer": 0.25}, "r2SCAN": {"vacuum_step_hafnia_less_silica_eV": -1.918, "slab_gap_eV": 2.859, "highest_filled_state_shares": {"O": 0.95, "Si": 0.04, "Hf": 0.0, "Zr": 0.01, "W": 0.0}, "lowest_empty_state_shares": {"O": 0.39, "Si": 0.0, "Hf": 0.06, "Zr": 0.0, "W": 0.55}, "threshold_shift_V": 0.888, "largest_force_left_eV_per_angstrom": 0.111, "dopants": {"W": {"effective_coordination_number": 4.43, "oxygen_bond_angstrom": 1.834, "share_of_its_oxygens_on_Si": 0.28, "share_of_its_oxygens_on_Hf": 0.41}, "Zr": {"effective_coordination_number": 5.31, "oxygen_bond_angstrom": 2.091, "share_of_its_oxygens_on_Si": 0.41, "share_of_its_oxygens_on_Hf": 0.34}}, "Si_O_Si_bridges": 39, "oxygens_on_one_Si": 18, "O_O_bonds": 0}, "structure_from_the_learned_potentials": {"cell_angstrom": [10.5, 10.5, 32.0], "elements": "O Si O Si O O Si Si O Si O Si O O O O Si O O O O Si Si O O O Si O O O O O Si O O O O Si O O O O Si O O Si Si Si O O O Si O O Si O O O O O O Si Si O O O O O Si Si Si Si O Hf O O Hf O O O Hf Hf O O O Hf O Hf O Hf O O Hf O O O O Hf O O O O O Hf Hf O O Hf Hf O O Hf Hf O Hf O O Hf O O O O O O O O Hf O Hf O Hf O O O O O O Hf O O O Hf Hf Hf O O O O Zr O Zr O Zr O W O O O O O O Zr O Zr O O O W O O W O O W O O O Zr O O O O W O O W", "tags": "001110000111110001010111100110010101011101101011111100110110000000000011112222222112121111212222121111112121222222222121111222211122121211112111111111111111111111111111111111111111111111", "positions_angstrom": [[10.264, 2.8, 5.694], [2.263, 7.018, 7.238], [6.563, 4.785, 12.506], [7.908, 2.007, 11.072], [1.86, 6.144, 11.335], [3.798, 2.827, 8.483], [10.419, 5.594, 7.733], [8.931, 3.667, 6.202], [3.517, 6.931, 6.235], [7.202, 1.693, 14.2], [4.819, 1.19, 10.427], [3.918, 2.501, 10.071], [1.73, 4.661, 13.682], [5.695, 9.104, 10.697], [2.628, 7.058, 8.818], [5.298, 7.05, 8.059], [6.586, 6.3, 8.651], [7.394, 2.906, 15.236], [7.691, 7.498, 8.716], [8.844, 6.565, 10.959], [1.378, 5.684, 7.055], [1.566, 1.442, 11.718], [5.277, 8.296, 12.018], [9.245, 2.385, 10.208], [0.503, 0.366, 11.153], [4.754, 1.205, 6.542], [3.985, 2.627, 6.878], [7.378, 0.581, 10.521], [2.578, 0.594, 12.693], [5.816, 10.239, 8.512], [1.142, 0.468, 6.324], [3.94, 7.372, 11.521], [9.658, 3.0, 8.764], [4.652, 9.47, 12.987], [2.437, 2.69, 6.33], [0.346, 2.767, 14.834], [10.167, 6.987, 8.51], [10.307, 7.08, 15.221], [4.475, 3.808, 10.891], [6.481, 7.493, 12.676], [7.506, 3.908, 5.416], [1.786, 8.647, 10.776], [5.925, 0.056, 10.066], [3.308, 9.922, 7.634], [0.713, 2.625, 12.358], [5.055, 7.336, 6.472], [0.583, 9.576, 10.207], [9.065, 7.463, 9.634], [6.202, 5.675, 10.086], [6.903, 3.147, 10.536], [9.616, 8.895, 10.152], [6.006, 4.383, 11.058], [1.452, 8.335, 6.73], [1.031, 9.946, 8.73], [2.586, 7.279, 10.452], [2.437, 2.13, 10.552], [5.306, 8.948, 6.248], [1.063, 7.456, 14.225], [6.465, 0.685, 17.394], [5.923, 6.235, 5.606], [10.247, 4.506, 8.916], [1.723, 9.815, 7.309], [6.281, 4.722, 6.177], [6.855, 5.044, 7.667], [4.933, 3.802, 6.249], [8.547, 2.899, 7.585], [9.44, 5.187, 6.512], [0.447, 2.175, 8.179], [0.943, 2.064, 6.609], [4.836, 10.209, 7.206], [1.541, 1.955, 15.567], [0.374, 3.728, 13.49], [0.517, 7.772, 22.105], [0.671, 9.521, 20.912], [0.514, 6.456, 26.52], [0.509, 8.898, 26.582], [9.264, 2.51, 26.159], [2.26, 6.505, 24.562], [4.01, 6.455, 26.519], [2.261, 1.258, 24.578], [2.26, 7.751, 26.151], [0.208, 3.854, 21.446], [0.341, 2.484, 22.918], [9.261, 9.23, 24.769], [7.635, 8.731, 18.201], [5.763, 2.51, 26.16], [4.026, 2.444, 22.735], [4.05, 4.076, 21.356], [7.49, 3.41, 19.062], [2.248, 6.694, 22.366], [5.758, 6.509, 24.561], [0.708, 5.312, 22.846], [0.513, 5.092, 25.044], [2.261, 3.976, 24.762], [7.512, 8.898, 26.584], [0.512, 3.654, 26.578], [7.304, 0.562, 22.862], [9.261, 7.754, 26.152], [7.462, 5.423, 22.867], [0.562, 6.348, 18.669], [3.944, 7.882, 22.627], [10.37, 8.996, 19.08], [3.994, 5.349, 22.947], [2.499, 6.732, 18.834], [4.011, 10.344, 25.06], [0.649, 10.476, 22.954], [9.264, 6.506, 24.565], [9.1, 6.918, 22.337], [7.513, 10.346, 25.062], [5.763, 3.98, 24.765], [7.513, 1.212, 26.537], [2.262, 2.507, 26.16], [0.511, 10.344, 25.061], [9.265, 3.976, 24.76], [7.515, 5.092, 25.041], [0.515, 1.21, 26.536], [4.01, 8.896, 26.58], [9.354, 1.031, 22.384], [4.013, 1.21, 26.535], [2.44, 0.162, 21.035], [4.182, 0.013, 22.981], [2.579, 4.852, 18.03], [5.735, 5.405, 20.895], [5.763, 9.234, 24.772], [7.515, 3.655, 26.575], [5.762, 1.262, 24.578], [5.761, 7.752, 26.151], [8.809, 2.778, 21.397], [4.001, 9.339, 21.243], [10.046, 8.231, 16.476], [4.011, 5.092, 25.043], [2.26, 9.23, 24.769], [9.188, 9.543, 21.663], [9.262, 1.256, 24.579], [0.092, 3.551, 19.427], [7.51, 6.457, 26.515], [5.656, 8.343, 20.679], [2.102, 1.542, 22.497], [2.17, 3.23, 21.324], [7.388, 7.988, 22.513], [4.011, 3.653, 26.576], [7.548, 9.193, 20.447], [7.489, 4.281, 20.898], [5.775, 6.792, 22.404], [1.809, 2.911, 16.882], [9.256, 5.294, 21.092], [6.262, 8.601, 15.975], [8.631, 5.512, 17.642], [0.361, 4.434, 17.544], [4.298, 3.328, 19.523], [9.324, 1.839, 19.098], [1.077, 0.385, 15.864], [2.405, 6.392, 13.263], [3.778, 9.949, 15.353], [3.975, 0.434, 13.976], [5.206, 3.548, 17.0], [7.664, 0.272, 14.967], [2.456, 8.202, 20.417], [2.802, 5.708, 20.648], [4.096, 6.816, 14.642], [7.915, 1.893, 12.723], [7.462, 3.902, 17.038], [2.007, 8.727, 17.666], [9.218, 7.286, 18.359], [8.925, 7.002, 14.396], [7.982, 0.552, 19.857], [4.208, 7.102, 17.544], [3.702, 3.11, 17.837], [5.574, 1.391, 13.932], [6.155, 2.951, 21.82], [5.617, 1.336, 22.484], [0.018, 1.039, 20.692], [0.251, 5.717, 15.99], [7.493, 10.036, 16.716], [8.536, 7.429, 20.255], [0.831, 0.776, 18.401], [3.659, 1.398, 17.813], [8.114, 6.095, 12.754], [9.569, 4.597, 13.166], [9.329, 2.982, 17.271], [5.42, 0.472, 20.934], [6.309, 5.792, 16.187], [5.187, 7.126, 16.046], [9.144, 0.15, 17.278], [2.971, 1.889, 14.804], [0.655, 9.852, 17.395]]}, "structure_after_r2SCAN": {"cell_angstrom": [10.5, 10.5, 32.0], "elements": "O Si O Si O O Si Si O Si O Si O O O O Si O O O O Si Si O O O Si O O O O O Si O O O O Si O O O O Si O O Si Si Si O O O Si O O Si O O O O O O Si Si O O O O O Si Si Si Si O Hf O O Hf O O O Hf Hf O O O Hf O Hf O Hf O O Hf O O O O Hf O O O O O Hf Hf O O Hf Hf O O Hf Hf O Hf O O Hf O O O O O O O O Hf O Hf O Hf O O O O O O Hf O O O Hf Hf Hf O O O O Zr O Zr O Zr O W O O O O O O Zr O Zr O O O W O O W O O W O O O Zr O O O O W O O W", "tags": "001110000111110001010111100110010101011101101011111100110110000000000011112222222112121111212222121111112121222222222121111222211122121211112111111111111111111111111111111111111111111111", "positions_angstrom": [[10.264, 2.8, 5.694], [2.263, 7.018, 7.238], [6.434, 4.733, 12.464], [7.817, 2.045, 10.97], [1.719, 6.149, 11.244], [3.798, 2.827, 8.483], [10.419, 5.594, 7.733], [8.931, 3.667, 6.202], [3.517, 6.931, 6.235], [6.996, 1.792, 14.008], [4.753, 1.171, 10.442], [3.861, 2.48, 10.054], [1.532, 4.752, 13.629], [5.635, 9.111, 10.71], [2.628, 7.058, 8.818], [5.298, 7.05, 8.059], [6.586, 6.3, 8.651], [7.14, 3.019, 15.022], [7.691, 7.498, 8.716], [8.801, 6.59, 10.924], [1.378, 5.684, 7.055], [1.428, 1.496, 11.616], [5.113, 8.318, 11.998], [9.19, 2.412, 10.187], [0.361, 0.416, 11.084], [4.754, 1.205, 6.542], [3.985, 2.627, 6.878], [7.327, 0.59, 10.483], [2.368, 0.61, 12.629], [5.816, 10.239, 8.512], [1.142, 0.468, 6.324], [3.809, 7.396, 11.471], [9.658, 3.0, 8.764], [4.463, 9.506, 12.932], [2.437, 2.69, 6.33], [0.103, 2.816, 14.624], [10.167, 6.987, 8.51], [10.055, 7.228, 15.005], [4.382, 3.796, 10.875], [6.261, 7.473, 12.693], [7.506, 3.908, 5.416], [1.676, 8.655, 10.79], [5.871, 0.053, 10.065], [3.308, 9.922, 7.634], [0.629, 2.749, 12.186], [5.055, 7.336, 6.472], [0.506, 9.602, 10.182], [9.055, 7.478, 9.608], [6.162, 5.693, 10.089], [6.808, 3.164, 10.397], [9.549, 8.928, 10.103], [5.909, 4.364, 11.001], [1.452, 8.335, 6.73], [1.031, 9.946, 8.73], [2.484, 7.299, 10.417], [2.366, 2.1, 10.467], [5.306, 8.948, 6.248], [0.8, 7.619, 14.019], [6.234, 0.862, 17.11], [5.923, 6.235, 5.606], [10.247, 4.506, 8.916], [1.723, 9.815, 7.309], [6.281, 4.722, 6.177], [6.855, 5.044, 7.667], [4.933, 3.802, 6.249], [8.547, 2.899, 7.585], [9.44, 5.187, 6.512], [0.447, 2.175, 8.179], [0.943, 2.064, 6.609], [4.836, 10.209, 7.206], [1.314, 2.027, 15.344], [0.205, 3.815, 13.322], [0.172, 7.922, 21.77], [0.342, 9.666, 20.585], [0.156, 6.613, 26.15], [0.15, 9.055, 26.211], [8.905, 2.667, 25.788], [1.901, 6.662, 24.191], [3.651, 6.612, 26.148], [1.902, 1.415, 24.207], [1.901, 7.908, 25.78], [-0.148, 4.008, 21.131], [-0.016, 2.629, 22.583], [8.902, 9.387, 24.398], [7.35, 8.897, 17.954], [5.404, 2.667, 25.789], [3.672, 2.564, 22.353], [3.701, 4.215, 21.015], [7.18, 3.522, 18.746], [1.904, 6.851, 22.002], [5.399, 6.666, 24.19], [0.36, 5.474, 22.497], [0.154, 5.25, 24.673], [1.902, 4.133, 24.392], [7.153, 9.055, 26.213], [0.153, 3.812, 26.208], [6.946, 0.674, 22.495], [8.902, 7.911, 25.781], [7.105, 5.579, 22.501], [0.268, 6.463, 18.414], [3.594, 8.038, 22.285], [10.056, 9.125, 18.774], [3.646, 5.502, 22.588], [2.211, 6.856, 18.501], [3.652, 10.502, 24.689], [0.295, 10.628, 22.595], [8.905, 6.663, 24.194], [8.749, 7.084, 21.98], [7.154, 10.503, 24.691], [5.404, 4.138, 24.394], [7.154, 1.37, 26.166], [1.903, 2.665, 25.789], [0.152, 10.502, 24.69], [8.906, 4.133, 24.39], [7.156, 5.249, 24.67], [0.156, 1.368, 26.166], [3.651, 9.053, 26.209], [8.99, 1.175, 22.02], [3.654, 1.367, 26.165], [2.109, 0.293, 20.702], [3.863, 0.146, 22.61], [2.295, 5.004, 17.676], [5.386, 5.538, 20.536], [5.404, 9.391, 24.402], [7.156, 3.812, 26.204], [5.403, 1.419, 24.207], [5.402, 7.909, 25.78], [8.465, 2.941, 21.082], [3.662, 9.466, 20.878], [9.752, 8.377, 16.23], [3.652, 5.249, 24.672], [1.902, 9.388, 24.398], [8.856, 9.679, 21.324], [8.903, 1.414, 24.208], [-0.221, 3.673, 19.126], [7.151, 6.615, 26.144], [5.314, 8.447, 20.344], [1.736, 1.696, 22.128], [1.813, 3.394, 20.993], [7.035, 8.148, 22.194], [3.652, 3.81, 26.205], [7.195, 9.361, 20.138], [7.145, 4.424, 20.564], [5.426, 6.945, 22.035], [1.524, 2.98, 16.672], [8.905, 5.447, 20.734], [6.028, 8.768, 15.73], [8.36, 5.638, 17.38], [0.081, 4.554, 17.27], [3.955, 3.43, 19.206], [9.01, 1.981, 18.768], [0.839, 0.46, 15.59], [2.171, 6.485, 13.164], [3.592, 10.086, 15.281], [3.791, 0.506, 13.861], [4.926, 3.731, 16.695], [7.481, 0.369, 14.734], [2.108, 8.323, 20.103], [2.482, 5.845, 20.308], [3.841, 6.962, 14.469], [7.798, 1.99, 12.607], [7.163, 4.053, 16.757], [1.727, 8.782, 17.371], [8.939, 7.391, 18.105], [8.658, 7.103, 14.233], [7.685, 0.714, 19.584], [4.03, 7.244, 17.326], [3.425, 3.223, 17.501], [5.374, 1.483, 13.743], [5.814, 3.08, 21.474], [5.265, 1.458, 22.106], [-0.3, 1.198, 20.365], [0.008, 5.867, 15.761], [7.263, 10.186, 16.481], [8.183, 7.588, 19.955], [0.656, 0.848, 18.142], [3.468, 1.514, 17.467], [7.923, 6.117, 12.636], [9.395, 4.666, 13.016], [9.047, 3.117, 16.976], [5.084, 0.598, 20.544], [6.101, 5.935, 15.921], [4.983, 7.276, 15.818], [8.912, 0.316, 17.051], [2.778, 2.009, 14.642], [0.4, 9.954, 17.128]]}, "run_times": ["melt and quench of 2 cells with the learned potential PET-MAD, 64 runs (186 atoms): 4,592 to 6,851 s each on 4 vCPUs (AMD EPYC).", "r²SCAN relaxation, 128 runs (186 atoms): 148 to 1,033 s each on 16 vCPUs (AMD EPYC, Intel Xeon).", "HSE06 single point, 4 runs (186 atoms): 611 to 1,264 s each on 16 vCPUs (AMD EPYC, Intel Xeon)."]}